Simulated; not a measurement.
{"formula": "AgSnGeO5", "space_group": "C2/c", "property": "Mössbauer parameters", "of": {"nucleus": "119Sn"}, "method": {"name": "r²SCAN", "program": "dft", "known_error": "In our tests its isomer shifts missed 27 measured ones by 0.12 mm/s on average, and its splittings were typically a quarter off, and too large for tin(II)."}, "notes": ["The parameters are for atoms at rest. Velocities are for the γ ray of 23.87 keV. The splitting has the sign of eQVzz, for the excited level's tabulated quadrupole moment Q of −132 mb (Stone, IAEA, INDC(NDS)-0833, 2021).", "The hyperfine field rests on the calculated magnetic order, leaves out its orbital and dipolar parts, and isn't given as a value. At Sb in Pd₂MnSb it was 15% too large (Phys. Rev. C 13, OSTI 7362589).", "The isomer shift is against CaSnO₃ or SnO₂, from the density at the nucleus by a straight line that is fitted to the measured shifts of 27 sites. How well it ranks similar crystals hasn't been tested.", "Spin–orbit coupling is left out, which can move the gradients at and beside Sn. In our tests it moved some heavy elements' by next to nothing, and Bi's in Bi₂Se₃ by over half.", "The gradients are those of the magnetic state, whose order, uneven filling of the orbitals or slight distortion can give a site a gradient or an asymmetry that the structure's symmetry forbids.", "The remaining notes are on the crystal's structure and ground state.", "r²SCAN can choose the wrong magnetic order, or give one to a crystal that really has none."], "caution": "The crystal's structure or ground state is in some doubt; see the notes after the results.", "values": {"sites": {"Sn": {"isomer_shift_mm_per_s": 0.01, "quadrupole_splitting_mm_per_s": -0.48, "Vzz_1e21_V_per_m2": 5.36, "asymmetry": 0.66, "Vzz_axis": "towards a neighbouring O", "contact_hyperfine_field_T": null}}}, "structure": {"cell": {"a": 6.484, "b": 9.037, "c": 7.499, "beta": 113.47}, "sites": [["Ag", "4e", 0, 0.3231, 0.25], ["Sn", "4a", 0, 0, 0], ["Ge", "4e", 0, 0.6863, 0.25], ["O", "4e", 0, 0.0886, 0.25], ["O", "8f", 0.1372, 0.1957, 0.6425], ["O", "8f", 0.1783, 0.4298, 0.9305]], "relaxed_in": "r²SCAN", "starting_structure": "a calculated one from the Alexandria database"}, "ground_state": {"method": "r²SCAN", "program": "dft", "energy_above_hull_meV_per_atom": 62, "magnetic_order": "antiferromagnetic"}, "notes_on_the_results": {"notes": ["At Sn the calculation gives a contact hyperfine field of zero.", "By Löwdin's projections, Sn's valence shell holds 0.80 s and 1.45 p electrons, of which the p orbital along the axis of Vzz holds 0.48 electrons, and the two across it 0.49 each on average. These counts move charge from anions to cations, so they compare only between sites with like neighbours, and to about 0.03 electron. In our tests an imbalance of under 0.2 electron followed the gradient poorly. In a few test crystals an s electron was worth about +3.6 mm/s of shift, and a p electron −0.4.", "The remaining notes are on the crystal's structure and ground state.", "Without a U, the gap in r²SCAN of a compound with moments on an open d shell can be several times too narrow."]}, "run_times": {"this_property": ["r²SCAN single point with electric field gradients (32 atoms, 96 k-points, spin-polarised): 58 s on 16 vCPUs (Intel Xeon).", "r²SCAN single point (32 atoms, 96 k-points, spin-polarised): 47 s on 16 vCPUs (AMD EPYC).", "Together these used 28 vCPU-minutes."]}}